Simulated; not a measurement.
{"formula": "KY2CuS4", "space_group": "Cmcm", "property": "infrared spectrum", "method": {"name": "r²SCAN, from the harmonic vibrations at Γ and the Born charges", "program": "dft", "known_error": "In our tests of r²SCAN on 200 measured infrared and Raman lines of 41 crystals, half of the frequencies were within 1.6% and nine in ten within 7%, soft ones worst, but no intensity was compared with a measurement."}, "notes": ["By symmetry, the optical modes are 7Ag + 5B1g + 2B2g + 7B3g, seen in Raman spectra alone; 8B1u + 8B2u + 5B3u, seen in infrared spectra alone; and 3Au, seen in neither.", "Only a few kinds of bond are examined in naming a mode's motion, so it may also stretch others.", "The lines are at their harmonic, transverse frequencies. Stability away from Γ wasn't calculated. Intensities are areas, averaged over directions and for a mole of the formula as it's written. A relative one has the largest as 100, and is null where symmetry forbids the line. Brackets give the direction of the field that is absorbed. Only the main shares of the kinetic energy are given.", "The remaining notes are on the crystal's structure and ground state.", "r²SCAN puts Cu's and Ag's filled d levels too high, so such a compound's gap is typically 0.6 to 1.1 eV too narrow, and can close."], "values": {"infrared_active_lines": 21, "strongest_line_cm-1": 201, "its_intensity_km_per_mol": 990, "total_intensity_km_per_mol": 3355, "highest_polar_longitudinal_frequency_cm-1": 341, "lines": [{"frequency_cm-1": 43, "symmetry": "B1u (∥ c)", "relative_intensity": 1, "raman_active": false, "kinetic_energy": "Y 48%, S 35%"}, {"frequency_cm-1": 60, "symmetry": "Au", "relative_intensity": null, "raman_active": false, "kinetic_energy": "Y 71%, S 29%"}, {"frequency_cm-1": 68, "symmetry": "B1g", "relative_intensity": null, "raman_active": true, "kinetic_energy": "Cu 57%, S 19%"}, {"frequency_cm-1": 82, "symmetry": "Ag", "relative_intensity": null, "raman_active": true, "kinetic_energy": "Cu 55%, K 22%, S 19%"}, {"frequency_cm-1": 87, "symmetry": "B3u (∥ a)", "relative_intensity": 0, "raman_active": false, "kinetic_energy": "Cu 63%, Y 21%"}, {"frequency_cm-1": 95, "symmetry": "B3g", "relative_intensity": null, "raman_active": true, "kinetic_energy": "K 85%"}, {"frequency_cm-1": 97, "symmetry": "B2u (∥ b)", "relative_intensity": 1, "raman_active": false, "kinetic_energy": "Cu 48%, Y 30%, S 20%"}, {"frequency_cm-1": 100, "symmetry": "B1g", "relative_intensity": null, "raman_active": true, "kinetic_energy": "Y 61%, Cu 23%"}, {"frequency_cm-1": 101, "symmetry": "B1u (∥ c)", "relative_intensity": 7, "raman_active": false, "kinetic_energy": "K 64%, Y 22%"}, {"frequency_cm-1": 102, "symmetry": "B2g", "relative_intensity": null, "raman_active": true, "kinetic_energy": "Y 88%"}, {"frequency_cm-1": 111, "symmetry": "B2u (∥ b)", "relative_intensity": 0, "raman_active": false, "kinetic_energy": "S 73%, Y 21%"}, {"frequency_cm-1": 114, "symmetry": "B3g", "relative_intensity": null, "raman_active": true, "kinetic_energy": "Y 42%, Cu 41%"}, {"frequency_cm-1": 122, "symmetry": "B3u (∥ a)", "relative_intensity": 0, "raman_active": false, "kinetic_energy": "K 85%"}, {"frequency_cm-1": 123, "symmetry": "B1g", "relative_intensity": null, "raman_active": true, "kinetic_energy": "K 77%, Y 16%"}, {"frequency_cm-1": 123, "symmetry": "B3g", "relative_intensity": null, "raman_active": true, "kinetic_energy": "Cu 52%, Y 33%"}, {"frequency_cm-1": 127, "symmetry": "B1u (∥ c)", "relative_intensity": 0, "raman_active": false, "kinetic_energy": "S 53%, Cu 43%"}, {"frequency_cm-1": 128, "symmetry": "Ag", "relative_intensity": null, "raman_active": true, "kinetic_energy": "K 38%, Cu 29%, Y 28%"}, {"frequency_cm-1": 141, "symmetry": "B1u (∥ c)", "relative_intensity": 7, "raman_active": false, "kinetic_energy": "Y 35%, S 28%, Cu 27%"}, {"frequency_cm-1": 147, "symmetry": "B2u (∥ b)", "relative_intensity": 5, "raman_active": false, "kinetic_energy": "K 77%, Cu 15%"}, {"frequency_cm-1": 152, "symmetry": "B2u (∥ b)", "relative_intensity": 3, "raman_active": false, "kinetic_energy": "Y 47%, S 40%"}, {"frequency_cm-1": 159, "symmetry": "Ag", "relative_intensity": null, "raman_active": true, "kinetic_energy": "Y 84%"}, {"frequency_cm-1": 164, "symmetry": "B3g", "relative_intensity": null, "raman_active": true, "kinetic_energy": "Y 66%, S 33%"}, {"frequency_cm-1": 176, "symmetry": "Ag", "relative_intensity": null, "raman_active": true, "kinetic_energy": "Y 46%, K 33%, S 21%"}, {"frequency_cm-1": 200, "symmetry": "Au", "relative_intensity": null, "raman_active": false, "kinetic_energy": "S 77%, Y 23%"}, {"frequency_cm-1": 201, "symmetry": "B3u (∥ a)", "relative_intensity": 100, "raman_active": false, "kinetic_energy": "S 76%, Y 22%"}, {"frequency_cm-1": 223, "symmetry": "Au", "relative_intensity": null, "raman_active": false, "kinetic_energy": "S 94%"}, {"frequency_cm-1": 224, "symmetry": "B3u (∥ a)", "relative_intensity": 19, "raman_active": false, "kinetic_energy": "S 91%"}, {"frequency_cm-1": 228, "symmetry": "B1g", "relative_intensity": null, "raman_active": true, "kinetic_energy": "S 83%"}, {"frequency_cm-1": 229, "symmetry": "B2g", "relative_intensity": null, "raman_active": true, "kinetic_energy": "S 88%"}, {"frequency_cm-1": 232, "symmetry": "B2u (∥ b)", "relative_intensity": 78, "raman_active": false, "kinetic_energy": "S 71%, Y 18%"}, {"frequency_cm-1": 233, "symmetry": "B1u (∥ c)", "relative_intensity": 34, "raman_active": false, "kinetic_energy": "S 66%, Y 34%"}, {"frequency_cm-1": 248, "symmetry": "B1u (∥ c)", "relative_intensity": 68, "raman_active": false, "kinetic_energy": "S 80%"}, {"frequency_cm-1": 250, "symmetry": "Ag", "relative_intensity": null, "raman_active": true, "kinetic_energy": "S 78%", "motion": "stretches Cu–S"}, {"frequency_cm-1": 254, "symmetry": "B3u (∥ a)", "relative_intensity": 2, "raman_active": false, "kinetic_energy": "S 87%", "motion": "stretches Cu–S"}, {"frequency_cm-1": 256, "symmetry": "B1u (∥ c)", "relative_intensity": 5, "raman_active": false, "kinetic_energy": "S 99%"}, {"frequency_cm-1": 256, "symmetry": "B1g", "relative_intensity": null, "raman_active": true, "kinetic_energy": "S 87%", "motion": "stretches Cu–S"}, {"frequency_cm-1": 257, "symmetry": "B3g", "relative_intensity": null, "raman_active": true, "kinetic_energy": "S 66%, Y 33%"}, {"frequency_cm-1": 266, "symmetry": "B2u (∥ b)", "relative_intensity": 7, "raman_active": false, "kinetic_energy": "S 89%"}, {"frequency_cm-1": 269, "symmetry": "Ag", "relative_intensity": null, "raman_active": true, "kinetic_energy": "S 72%, Y 27%"}, {"frequency_cm-1": 277, "symmetry": "B2u (∥ b)", "relative_intensity": 0, "raman_active": false, "kinetic_energy": "S 87%"}, {"frequency_cm-1": 300, "symmetry": "B3g", "relative_intensity": null, "raman_active": true, "kinetic_energy": "S 93%", "motion": "stretches Cu–S"}, {"frequency_cm-1": 311, "symmetry": "B3g", "relative_intensity": null, "raman_active": true, "kinetic_energy": "S 87%"}, {"frequency_cm-1": 316, "symmetry": "Ag", "relative_intensity": null, "raman_active": true, "kinetic_energy": "S 97%", "motion": "stretches Cu–S"}, {"frequency_cm-1": 323, "symmetry": "B1u (∥ c)", "relative_intensity": 0, "raman_active": false, "kinetic_energy": "S 98%"}, {"frequency_cm-1": 338, "symmetry": "B2u (∥ b)", "relative_intensity": 0, "raman_active": false, "kinetic_energy": "S 86%", "motion": "stretches Cu–S"}]}, "structure": {"cell": {"a": 3.951, "b": 13.459, "c": 13.687}, "sites": [["K", "4c", 0, 0.1089, 0.25], ["Y", "8f", 0, 0.3655, 0.0627], ["Cu", "4c", 0, 0.8371, 0.25], ["S", "4a", 0, 0, 0], ["S", "4c", 0, 0.4304, 0.25], ["S", "8f", 0, 0.2631, 0.6117]], "relaxed_in": "r²SCAN", "starting_structure": "a measured one from the Crystallography Open Database"}, "ground_state": {"method": "r²SCAN", "program": "dft", "energy_above_hull_meV_per_atom": 0, "magnetic_order": "none"}, "notes_on_the_results": {"notes": ["The Born charges, as means over directions and each element's atoms, are 1.23 for K, 3.91 for Y, 0.33 for Cu and −2.35 for S. A line's dipole needn't follow from the mean Born charges, since their principal values run from −3.47 to −1.28 for S."]}, "run_times": {"this_property": ["r²SCAN DFPT Γ-point phonons, permittivity and Born charges with their ground state (16 atoms, 80 k-points, further k-points of its own for the field's response): 1.8 min on 16 vCPUs (AMD EPYC)."]}}